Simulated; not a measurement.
{"formula": "FeCoGa2", "space_group": "I4/mmm", "property": "electric field gradients and quadrupole couplings", "method": {"name": "r²SCAN", "program": "dft", "known_error": "In our tests on 74 crystals, none a known magnet or with a U, 83 quadrupole couplings lay typically 10% from the measured ones, but small ones can be far off, and in four salts with nearly degenerate d orbitals Fe's Mössbauer splittings were mostly 1.6 to 3 times too large."}, "notes": ["The gradients are for atoms at rest. Vzz is the tensor's principal value of largest size. A coupling is the size of eQVzz/h, for the isotope's tabulated quadrupole moment Q (Stone, IAEA, INDC(NDS)-0833, 2021).", "The gradients are those of the magnetic state, whose order, uneven filling of the orbitals or slight distortion can give a site a gradient or an asymmetry that the structure's symmetry forbids. Where it makes a site's atoms differ, the largest is given. An NQR line leaves out the hyperfine field of that order, which would split it.", "The remaining notes are on the crystal's structure and ground state.", "r²SCAN puts the magnetic metals Cr, Fe and Co too low in energy beside many of their compounds, so one that has been made can seem unstable, most of all where that element is among its competing phases.", "r²SCAN can give a metal moments that are too large, or that the real one lacks, and can choose the wrong order."], "caution": "Some of these results are doubtful; see the notes after them.", "structure": {"cell": {"a": 3.906, "c": 6.382}, "sites": [["Fe", "2a", 0, 0, 0], ["Co", "2b", 0, 0, 0.5], ["Ga", "4d", 0, 0.5, 0.25]], "relaxed_in": "r²SCAN", "starting_structure": "a calculated one from the Alexandria database"}, "values": {"sites": {"Fe": {"Vzz_1e21_V_per_m2": -1.73, "asymmetry": 0.0}, "Co": {"Vzz_1e21_V_per_m2": 4.89, "asymmetry": 0.0, "isotope": "59Co", "quadrupole_coupling_size_MHz": 49.6, "highest_NQR_line_MHz": 10.6}, "Ga": {"Vzz_1e21_V_per_m2": -2.74, "asymmetry": 0.0, "Vzz_axis": "along c", "isotope": "69Ga", "quadrupole_coupling_size_MHz": 11.3, "highest_NQR_line_MHz": 5.67}}}, "ground_state": {"method": "r²SCAN", "program": "dft", "energy_above_hull_meV_per_atom": 103, "magnetic_order": "antiferromagnetic"}, "notes_on_the_results": {"notes": ["By Löwdin's projections, Ga's p orbital along the axis of Vzz holds 0.89 electrons, and the two across it 0.80 each on average. These counts move charge from anions to cations, so they compare only between sites with like neighbours, and to about 0.03 electron. In our tests an imbalance of under 0.2 electron followed the gradient poorly.", "At Fe and Co, a coarser mesh of k-points may change the gradient by up to a quarter, or by 0.04 × 10²¹ V/m² where it is small.", "The remaining notes are on the crystal's structure and ground state.", "The crystal's relaxation began in space group Fm-3m with 4 atoms in the primitive cell, and didn't keep that symmetry.", "Another structure of this formula, one from the Materials Project in space group P4/mmm, lies 11 meV per atom below the crystal.", "Against the structure on which the magnetic orders were first compared, the lowest one's relaxation strains the crystal by up to 10.0%."]}, "run_times": {"this_property": ["r²SCAN single point with electric field gradients, 2 runs (8 atoms, spin-polarised): 22 s (1,792 k-points) and 40 s (4,046 k-points) on 16 vCPUs (AMD EPYC).", "r²SCAN single point (8 atoms, 968 k-points, spin-polarised): 46 s on 4 vCPUs (AMD EPYC).", "Together these used 20 vCPU-minutes."]}}